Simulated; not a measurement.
{"formula": "EuCuIn4", "space_group": "Cmcm", "property": "surface energy and work function", "of": {"face": "(1 1 2)", "termination": "In, with Cu at 0.16 Å beneath it as cut"}, "method": {"name": "r²SCAN on a slab", "program": "dft", "known_error": "In our r²SCAN tests on four faces of Fe and Ni, work functions were 0.25 to 1.0 eV too low, and Fe's mean surface energy matched measurement; other magnets' are untested."}, "notes": ["The slab was started in the crystal's magnetic order, and no other was tried at the face.", "The surface stress is rough: in our test on one face of a metal, it went from 0.8 to 1.9 N/m with the mesh and the thickness.", "The moments are sizes, for each element's outermost atoms, however deep those lie. Each is within a sphere whose radius is about 0.4 of its atom's shortest bond, so a change in that bond at the face changes the value by that alone.", "The cut breaks 14.0 Eu–In (3.35 to 3.77 Å), 14.0 In–In (2.96 to 3.68 Å), 6.0 Cu–In (2.65 to 2.78 Å) and 2.0 Eu–Cu (3.45 Å) bonds per nm², for the two new faces together.", "The slab is bare and stoichiometric. A learned potential (PET-OMat) chose its cut and starting positions, from which r²SCAN relaxed it. A reconstruction may have been missed, and no other thickness was tried.", "The remaining notes are on the crystal's structure and ground state.", "r²SCAN puts Eu's filled 4f levels too high, which narrows the gap of a compound of divalent Eu or closes it, and its volume can be 5% too small.", "r²SCAN can choose the wrong magnetic order in a metal."], "structure": {"cell": {"a": 4.501, "b": 16.994, "c": 7.363}, "sites": [["Eu", "4c", 0, 0.3807, 0.25], ["Cu", "4c", 0, 0.7268, 0.25], ["In", "4a", 0, 0, 0], ["In", "4c", 0, 0.5721, 0.25], ["In", "8f", 0, 0.186, 0.0488]], "relaxed_in": "r²SCAN", "starting_structure": "a measured one from the Crystallography Open Database", "slab": {"atoms": 96, "thickness_A": 11.2, "surface_cell": {"a": 13.12, "b": 15.91, "gamma": 106.1}}}, "values": {"surface_energy_J_per_m2": 0.67, "work_function_eV": 3.93, "tensile_surface_stress_averaged_over_directions_N_per_m": 1.2, "outer_atoms_move_out_from_slab_middle_A": {"In": 0.02}, "moment_within_spheres_of_topmost_atoms_μB": {"Eu": 6.9}, "their_moment_within_spheres_in_the_crystal_μB": {"Eu": 6.86}}, "ground_state": {"method": "r²SCAN", "program": "dft", "energy_above_hull_meV_per_atom": 0, "magnetic_order": "antiferromagnetic"}, "run_times": {"this_property": ["The learned potential PET-OMat, first guess at the structure, which DFT may not use (24 atoms): 10 s on 4 vCPUs (Intel Xeon).", "The learned potential PET-OMat, screening and relaxations of candidate slabs, 3 runs (at most 96 atoms): from 62 s (1 face) to 4.2 min (12 faces) on 16 vCPUs (Intel Xeon), summing to 6.3 min.", "r²SCAN relaxation in a fixed cell, 7 runs (spin-polarised, cell with vacuum): from 2.8 min (48 atoms, 20 k-points, 5 steps) to 8.0 min (48 atoms, 25 k-points, 5 steps) on 16 vCPUs, summing to 39 min.", "r²SCAN single point, 10 runs (spin-polarised): from 2.6 min (24 atoms, 392 k-points) to 9.2 min (48 atoms, 42 k-points, cell with vacuum) on 16 vCPUs, summing to 64 min.", "Together these used 29 vCPU-hours.", "These runs were for 7 cuts of its faces together."]}}